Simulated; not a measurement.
{"formula": "La2Rh3CuAs4", "space_group": "P-4m2", "property": "electron–phonon coupling and superconductivity", "method": {"name": "An attempt at harmonic phonons and their coupling to the electrons by linear response in r²SCAN, without spin–orbit coupling", "program": "dft", "known_error": "In our tests, several metals that have been made had an imaginary phonon in PBEsol, and of the 48 that didn't, three had one in r²SCAN."}, "values": {"electron_phonon_coupling_lambda": null, "superconducting_temperature_K": null}, "structure": {"cell": {"a": 4.367, "c": 9.778}, "sites": [["La", "2g", 0, 0.5, 0.2514], ["Rh", "1a", 0, 0, 0], ["Rh", "2g", 0, 0.5, 0.6147], ["Cu", "1b", 0.5, 0.5, 0], ["As", "1c", 0.5, 0.5, 0.5], ["As", "1d", 0, 0, 0.5], ["As", "2g", 0, 0.5, 0.8686]], "relaxed_in": "r²SCAN", "starting_structure": "a calculated one from the Alexandria database"}, "ground_state": {"method": "r²SCAN", "program": "dft", "energy_above_hull_meV_per_atom": 26, "magnetic_order": "none"}, "notes_on_the_results": {"notes": ["No value is given. In r²SCAN it has an imaginary harmonic phonon, of 2.8i meV at q = (0.5, 0, 0) in the reciprocal axes of the cell that is given. The crystal may distort, or be held by its atoms' own motion, or the functional may be wrong. A mode this small can also come from too few k-points. In that phonon, Rh has 74% of the atoms' mean square displacement and As 25%. That displacement is 100% in the plane of a and b. Of the mean square motion between Rh and its nearest neighbours (As), 10% is along the bonds and the rest across them."]}, "run_times": {"this_property": ["r²SCAN single point, 2 runs (10 atoms): 12 s (64 k-points) and 47 s (486 k-points) on 4 vCPUs (Intel Xeon).", "r²SCAN relaxation (10 atoms, 196 k-points, 4 steps): 38 s on 4 vCPUs (Intel Xeon).", "r²SCAN DFPT electron–phonon coupling with its ground state, Boltzmann resistivity and Eliashberg equations, stopped early after an imaginary phonon (10 atoms, 216 k-points, 8-point q-mesh): 4.6 min on 60 vCPUs (Intel Xeon).", "Together these used 4.7 vCPU-hours."]}}